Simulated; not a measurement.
{"material": "amorphous SiO₂/largely crystalline HfO₂ with an oxide layer of 75% Ba and 25% Y", "family": "dipole layers between amorphous silica and largely crystalline hafnia", "design": {"dopant": "Ba", "codopant": "Y", "share": 25}, "added_cations_1e14_per_cm2": {"Ba": 5.44, "Y": 1.81}, "method": "Learned potentials made this structure. NEP89 quenched the two films, and PET-MAD relaxed them, and then, with every mass set to 25 u, melted the middle of the stack at 5000 K, held it at 3200 K for 4.5 ps, cooled it to 1400 K in 9 ps and then to 100 K, and relaxed it. r²SCAN at 500 eV (PAW, Γ point, dipole correction) then relaxed it for up to 12 steps, towards 0.12 eV/Å. Atoms tagged 0 stayed where the potentials put them, and those tagged 2 moved as one body. The undoped stacks' and crystalline oxides' values were calculated beforehand in the DFT code, with the same PAW files. A threshold shift is the vacuum step of a blank, which is the same stack with a layer of HfO₂, less this stack's.", "check_against_measurements": "This method missed its check: for six elements, differences between mean shifts were 0.32 V off, where 0.25 was allowed and predicting no change gives 0.44. That supports a large change's direction, and not its size. The other quantities are unchecked. No measured shift was compared for Ba. Measured with Y alone, in other stacks: −0.14 V for 0.1 nm of its oxide, and −0.22 V for 0.7 nm (Zheng et al., IEEE Transactions on Electron Devices, 2022).", "limits": "There is no silicon channel, gate metal or fixed charge, and the layer was put at the interface by hand. The potentials have no explicit long-range electrostatics. PET-MAD's energies favour large dipoles more than r²SCAN's do, so it probably exaggerates differences between layers. The slab's free faces can set its gap. The melt's height is fixed by an assumed volume for each oxide, which the added thickness mostly repeats.", "note": "This is one small glass. Its step scatters from glass to glass by 0.6 to 1.2 V, depending on the layer, so only the mean of many is a prediction. A state's shares are as the DFT code divides it among the atoms, and another division would give other shares.", "zero_of_the_shifts": "The blank only adds HfO₂ to HfO₂, which should shift nothing, yet its vacuum step lies 0.26 ± 0.05 V from that of the stack with no layer, for an unknown cause. So the zero of these shifts is unsure by about that much, and those from the blank were mostly more negative than the measured ones.", "threshold_shift_of_all_cells_V": {"mean": -1.22, "standard_error": 0.086, "cells": 128, "mean_from_the_stack_with_no_layer": -0.955}, "r2SCAN": {"vacuum_step_hafnia_less_silica_eV": -0.443, "slab_gap_eV": 4.165, "highest_filled_state_shares": {"Si": 0.01, "O": 0.95, "Hf": 0.01, "Ba": 0.02, "Y": 0.0}, "lowest_empty_state_shares": {"Si": 0.1, "O": 0.62, "Hf": 0.03, "Ba": 0.22, "Y": 0.03}, "threshold_shift_V": -1.578, "largest_force_left_eV_per_angstrom": 0.453, "dopants": {"Ba": {"effective_coordination_number": 5.28, "oxygen_bond_angstrom": 2.699, "share_of_its_oxygens_on_Si": 0.41, "share_of_its_oxygens_on_Hf": 0.62}, "Y": {"effective_coordination_number": 4.91, "oxygen_bond_angstrom": 2.229, "share_of_its_oxygens_on_Si": 0.5, "share_of_its_oxygens_on_Hf": 0.5}}, "Si_O_Si_bridges": 43, "oxygens_on_one_Si": 10, "O_O_bonds": 0}, "structure_from_the_learned_potentials": {"cell_angstrom": [10.5, 10.5, 30.0], "elements": "Si O O Si O O Si O O O O O O O O O O O Si Si O Si O O O O Si Si O O Si O O Si Si O Si O Si Si O O O O Si Si O O O O O O O Si Si O O O Si Si Si O O Si O O O Si O O O Si O Hf Hf O Hf O O O Hf O O Hf O O O O O O Hf Hf Hf O O O O Hf O Hf Hf O O Hf Hf O O Hf O Hf Hf O Hf O Hf O Hf O O O O O Hf O O Hf O O O Hf O O O O O O O O O O O Hf O Hf O O O O O Ba O O O O Y Ba Ba Ba Ba Ba Y", "tags": "11011001011100100110111101100100010001010000011110010010001101101000101011122212211221222112121122221112122112222112111122112212112121122122111211111111111111111", "positions_angstrom": [[3.905, 10.006, 11.788], [3.188, 6.71, 10.044], [6.627, 9.704, 5.622], [9.219, 1.778, 12.036], [5.935, 6.534, 12.478], [6.718, 4.893, 7.815], [4.509, 2.993, 8.528], [5.864, 2.975, 9.451], [7.6, 8.615, 7.913], [1.635, 2.838, 13.571], [2.255, 8.957, 16.91], [5.319, 10.402, 12.506], [5.556, 5.339, 5.478], [1.045, 4.351, 6.139], [4.124, 10.004, 10.171], [8.348, 3.036, 8.479], [1.243, 9.675, 5.752], [7.613, 4.726, 10.356], [2.358, 7.482, 11.239], [0.204, 8.68, 6.529], [3.355, 8.51, 12.078], [6.881, 10.297, 13.016], [0.088, 0.91, 12.564], [1.235, 8.581, 10.605], [4.457, 6.346, 7.598], [7.851, 0.904, 12.239], [0.671, 8.763, 16.952], [7.862, 9.688, 6.698], [9.864, 2.401, 6.442], [1.567, 6.584, 12.323], [4.021, 10.445, 8.638], [7.293, 3.114, 6.03], [2.915, 6.08, 5.505], [0.547, 2.15, 9.795], [3.371, 5.82, 8.661], [4.822, 3.277, 6.949], [7.117, 3.914, 9.059], [9.222, 9.262, 10.073], [1.555, 5.878, 6.395], [7.054, 7.435, 11.88], [3.652, 4.265, 9.078], [3.831, 10.454, 5.518], [1.917, 5.953, 7.976], [3.85, 1.557, 8.728], [6.113, 4.17, 6.477], [1.596, 1.697, 12.448], [6.891, 7.921, 10.31], [10.257, 4.908, 10.817], [7.121, 10.44, 14.59], [1.891, 1.73, 6.371], [5.171, 9.845, 7.656], [1.556, 2.539, 11.024], [8.015, 0.734, 7.187], [0.844, 2.901, 6.875], [8.946, 5.712, 10.531], [9.223, 9.119, 6.02], [2.683, 10.059, 7.803], [0.941, 3.118, 8.489], [0.298, 9.481, 9.62], [8.171, 8.177, 9.354], [2.395, 0.167, 6.316], [0.133, 7.206, 17.032], [7.472, 8.852, 12.585], [8.362, 2.306, 7.008], [0.753, 0.539, 9.539], [4.749, 7.971, 5.599], [0.517, 7.113, 6.137], [4.431, 6.442, 5.984], [8.978, 6.752, 9.27], [0.293, 8.938, 8.136], [9.555, 2.13, 10.484], [5.069, 9.499, 6.057], [10.463, 7.412, 20.783], [3.813, 3.922, 19.019], [9.423, 7.305, 18.917], [3.785, 9.147, 22.702], [4.903, 7.398, 22.991], [6.268, 0.396, 24.464], [8.025, 7.322, 17.434], [3.784, 5.652, 22.703], [4.9, 0.397, 22.989], [8.309, 4.144, 17.372], [6.748, 5.435, 15.55], [7.566, 9.141, 24.092], [3.785, 2.15, 22.701], [2.484, 7.568, 20.273], [9.036, 5.644, 22.703], [6.312, 2.142, 22.505], [8.71, 0.391, 24.514], [10.062, 5.052, 14.858], [6.105, 3.996, 16.828], [2.318, 9.146, 24.096], [1.453, 5.71, 20.366], [3.461, 3.899, 24.515], [8.244, 5.938, 19.803], [5.038, 3.912, 20.856], [8.71, 3.89, 24.513], [4.9, 3.9, 22.989], [8.715, 7.393, 24.52], [7.563, 2.141, 24.09], [9.154, 0.257, 19.186], [0.062, 5.457, 18.86], [8.278, 8.87, 19.662], [2.315, 2.148, 24.091], [6.426, 5.529, 20.405], [1.019, 3.898, 24.465], [9.037, 9.141, 22.702], [1.376, 9.178, 20.456], [2.43, 3.877, 20.643], [10.154, 7.393, 22.994], [10.15, 3.893, 22.99], [1.066, 9.136, 22.512], [7.566, 5.642, 24.092], [5.399, 2.5, 18.566], [6.358, 9.312, 20.241], [3.467, 7.4, 24.522], [1.28, 2.17, 20.249], [7.534, 3.602, 20.352], [10.095, 2.166, 18.94], [5.102, 0.386, 20.874], [6.314, 9.139, 22.508], [6.273, 7.393, 24.465], [8.611, 6.052, 15.912], [2.672, 5.53, 18.714], [6.269, 3.896, 24.463], [2.315, 5.648, 24.095], [0.183, 9.208, 18.593], [1.062, 2.141, 22.507], [5.562, 5.258, 18.655], [9.138, 4.013, 19.269], [6.313, 5.643, 22.507], [2.34, 2.595, 18.478], [1.063, 5.642, 22.509], [10.412, 3.879, 20.896], [2.324, 0.357, 19.994], [3.461, 0.399, 24.514], [9.035, 2.14, 22.699], [10.417, 0.336, 20.871], [1.024, 7.392, 24.47], [1.02, 0.398, 24.464], [4.091, 4.137, 16.838], [6.151, 2.11, 20.393], [5.588, 7.406, 20.682], [10.151, 0.392, 22.99], [2.766, 0.564, 12.338], [10.256, 9.571, 15.886], [7.547, 0.707, 20.215], [9.1, 3.11, 12.924], [6.454, 2.729, 15.437], [3.755, 0.588, 17.668], [8.532, 7.623, 14.809], [8.539, 6.602, 11.88], [8.391, 0.425, 17.404], [5.622, 9.401, 18.445], [0.431, 4.618, 12.838], [4.184, 7.379, 17.977], [1.55, 4.592, 16.588], [10.229, 8.586, 13.251], [6.5, 4.239, 13.172], [8.872, 2.102, 15.56], [7.906, 9.199, 16.228]]}, "structure_after_r2SCAN": {"cell_angstrom": [10.5, 10.5, 30.0], "elements": "Si O O Si O O Si O O O O O O O O O O O Si Si O Si O O O O Si Si O O Si O O Si Si O Si O Si Si O O O O Si Si O O O O O O O Si Si O O O Si Si Si O O Si O O O Si O O O Si O Hf Hf O Hf O O O Hf O O Hf O O O O O O Hf Hf Hf O O O O Hf O Hf Hf O O Hf Hf O O Hf O Hf Hf O Hf O Hf O Hf O O O O O Hf O O Hf O O O Hf O O O O O O O O O O O Hf O Hf O O O O O Ba O O O O Y Ba Ba Ba Ba Ba Y", "tags": "11011001011100100110111101100100010001010000011110010010001101101000101011122212211221222112121122221112122112222112111122112212112121122122111211111111111111111", "positions_angstrom": [[4.045, 10.054, 11.764], [3.33, 6.797, 9.966], [6.627, 9.704, 5.622], [9.342, 1.813, 12.107], [6.071, 6.606, 12.584], [6.718, 4.893, 7.815], [4.509, 2.993, 8.528], [5.866, 2.976, 9.444], [7.6, 8.615, 7.913], [1.888, 2.901, 13.527], [3.496, 9.215, 16.82], [5.452, 10.464, 12.443], [5.556, 5.339, 5.478], [1.045, 4.351, 6.139], [4.198, 9.996, 10.148], [8.348, 3.036, 8.479], [1.243, 9.675, 5.752], [7.65, 4.734, 10.336], [2.513, 7.567, 11.143], [0.204, 8.68, 6.529], [3.452, 8.572, 12.068], [6.961, 10.306, 13.131], [0.246, 0.98, 12.602], [1.354, 8.633, 10.543], [4.457, 6.346, 7.598], [7.995, 0.97, 12.484], [1.893, 9.203, 16.621], [7.862, 9.688, 6.698], [9.864, 2.401, 6.442], [1.808, 6.586, 12.183], [4.021, 10.445, 8.638], [7.293, 3.114, 6.03], [2.915, 6.08, 5.505], [0.56, 2.157, 9.799], [3.371, 5.82, 8.661], [4.822, 3.277, 6.949], [7.117, 3.914, 9.059], [9.266, 9.301, 10.057], [1.555, 5.878, 6.395], [7.18, 7.502, 11.95], [3.652, 4.265, 9.078], [3.831, 10.454, 5.518], [1.917, 5.953, 7.976], [3.85, 1.557, 8.728], [6.113, 4.17, 6.477], [1.744, 1.749, 12.428], [6.949, 7.993, 10.38], [10.318, 4.95, 10.661], [6.857, 10.363, 14.722], [1.891, 1.73, 6.371], [5.171, 9.845, 7.656], [1.591, 2.596, 11.005], [8.015, 0.734, 7.187], [0.844, 2.901, 6.875], [8.98, 5.745, 10.486], [9.223, 9.119, 6.02], [2.683, 10.059, 7.803], [0.941, 3.118, 8.489], [0.334, 9.503, 9.612], [8.187, 8.223, 9.372], [2.395, 0.167, 6.316], [1.163, 7.707, 16.61], [7.602, 8.908, 12.651], [8.362, 2.306, 7.008], [0.813, 0.558, 9.536], [4.749, 7.971, 5.599], [0.517, 7.113, 6.137], [4.431, 6.442, 5.984], [8.966, 6.792, 9.237], [0.293, 8.938, 8.136], [9.583, 2.08, 10.513], [5.069, 9.499, 6.057], [11.564, 7.707, 20.359], [4.806, 4.16, 18.627], [10.512, 7.642, 18.513], [4.911, 9.452, 22.289], [6.029, 7.703, 22.578], [7.394, 0.7, 24.05], [8.926, 7.514, 17.254], [4.91, 5.957, 22.29], [6.026, 0.702, 22.575], [9.269, 4.501, 17.025], [7.51, 5.634, 15.228], [8.692, 9.446, 23.679], [4.911, 2.454, 22.288], [3.576, 7.848, 19.905], [10.162, 5.949, 22.29], [7.438, 2.446, 22.092], [9.836, 0.696, 24.101], [10.758, 5.426, 14.584], [7.091, 4.144, 16.578], [3.444, 9.45, 23.683], [2.503, 6.013, 19.962], [4.587, 4.204, 24.102], [9.373, 6.236, 19.484], [6.112, 4.202, 20.454], [9.836, 4.195, 24.1], [6.026, 4.205, 22.576], [9.841, 7.698, 24.107], [8.689, 2.446, 23.676], [10.265, 0.564, 18.754], [1.136, 5.793, 18.388], [9.391, 9.195, 19.293], [3.441, 2.453, 23.678], [7.52, 5.812, 19.987], [2.145, 4.203, 24.052], [10.163, 9.446, 22.289], [2.508, 9.51, 20.048], [3.493, 4.153, 20.239], [11.28, 7.698, 22.581], [11.276, 4.198, 22.576], [2.192, 9.441, 22.099], [8.691, 5.947, 23.679], [6.416, 2.74, 18.188], [7.485, 9.632, 19.87], [4.593, 7.705, 24.109], [2.352, 2.44, 19.827], [8.591, 3.898, 19.91], [11.11, 2.475, 18.48], [6.228, 0.66, 20.477], [7.44, 9.444, 22.095], [7.399, 7.698, 24.052], [9.281, 6.351, 15.626], [3.723, 5.806, 18.312], [7.395, 4.201, 24.05], [3.441, 5.953, 23.682], [1.304, 9.586, 18.229], [2.188, 2.446, 22.094], [6.579, 5.498, 18.276], [10.207, 4.358, 18.881], [7.439, 5.948, 22.094], [3.362, 2.833, 18.064], [2.189, 5.947, 22.096], [11.5, 4.208, 20.465], [3.454, 0.693, 19.716], [4.587, 0.704, 24.1], [10.16, 2.445, 22.286], [11.504, 0.652, 20.444], [2.15, 7.697, 24.057], [2.145, 0.702, 24.051], [5.061, 4.267, 16.431], [7.211, 2.404, 20.005], [6.704, 7.724, 20.231], [11.277, 0.697, 22.577], [2.909, 0.632, 12.273], [11.859, 10.141, 15.44], [8.622, 1.036, 19.71], [9.384, 3.221, 12.875], [7.477, 2.786, 15.3], [4.894, 1.026, 16.812], [9.125, 8.102, 14.76], [8.614, 6.595, 11.858], [9.532, 0.505, 16.921], [6.799, 9.734, 17.993], [0.725, 4.693, 12.593], [5.268, 7.683, 17.78], [2.557, 5.239, 16.144], [11.008, 8.782, 13.426], [6.814, 4.254, 13.116], [10.103, 2.424, 15.421], [8.222, 9.459, 16.27]]}, "run_times": ["melt and quench of 2 cells with the learned potential PET-MAD, 64 runs (161 atoms): 1,936 to 6,638 s each on 4 vCPUs (AMD EPYC, Intel Xeon).", "r²SCAN relaxation, 128 runs (161 atoms): 107 to 960 s each on 16 vCPUs (AMD EPYC, Intel Xeon).", "HSE06 single point, 4 runs (161 atoms): 423 to 945 s each on 16 vCPUs (AMD EPYC, Intel Xeon)."]}